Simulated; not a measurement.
{"formula": "BiZn2SbO6", "space_group": "R3", "property": "infrared spectrum", "method": {"name": "r²SCAN, from the harmonic vibrations at Γ and the Born charges", "program": "dft", "known_error": "In our tests of r²SCAN on 200 measured infrared and Raman lines of 41 crystals, half of the frequencies were within 1.6% and nine in ten within 7%, soft ones worst, but no intensity was compared with a measurement."}, "notes": ["By symmetry, the optical modes are 9A + 9E, seen in both Raman and infrared spectra.", "Only a few kinds of bond are examined in naming a mode's motion, so it may also stretch others.", "The lines are at their harmonic, transverse frequencies. Stability away from Γ wasn't calculated. Intensities are areas, averaged over directions and for a mole of the formula as it's written. A relative one has the largest as 100. Brackets give the direction of the field that is absorbed. Only the main shares of the kinetic energy are given.", "r²SCAN can greatly overstate the polar distortion of a salt of Pb or Bi, and the frequencies and the static permittivity may then be well off.", "The values leave out spin–orbit coupling.", "The remaining notes are on the crystal's structure and ground state.", "With spin–orbit coupling a gap in r²SCAN is usually too narrow, so it needn't be nearer the real one than the gap without."], "structure": {"cell": {"a": 5.329, "c": 16.085}, "sites": [["Bi", "3a", 0, 0, 0], ["Zn", "3a", 0, 0, 0.2034], ["Zn", "3a", 0, 0, 0.79], ["Sb", "3a", 0, 0, 0.5177], ["O", "9b", 0.0012, 0.6907, 0.5876], ["O", "9b", 0.0294, 0.3424, 0.1171]], "relaxed_in": "r²SCAN", "starting_structure": "a calculated one from the Alexandria database"}, "values": {"infrared_active_lines": 18, "strongest_line_cm-1": 416, "its_intensity_km_per_mol": 3247, "total_intensity_km_per_mol": 8147, "highest_polar_longitudinal_frequency_cm-1": 683, "lines": [{"frequency_cm-1": 58, "symmetry": "A (∥ c)", "relative_intensity": 9, "raman_active": true, "kinetic_energy": "Zn 56%, O 22%, Sb 18%"}, {"frequency_cm-1": 105, "symmetry": "A (∥ c)", "relative_intensity": 6, "raman_active": true, "kinetic_energy": "Zn 60%, Sb 16%"}, {"frequency_cm-1": 109, "symmetry": "E (⊥ c)", "relative_intensity": 2, "raman_active": true, "kinetic_energy": "Bi 53%, Zn 28%"}, {"frequency_cm-1": 144, "symmetry": "E (⊥ c)", "relative_intensity": 9, "raman_active": true, "kinetic_energy": "O 65%, Zn 27%"}, {"frequency_cm-1": 146, "symmetry": "A (∥ c)", "relative_intensity": 5, "raman_active": true, "kinetic_energy": "Zn 51%, Bi 38%"}, {"frequency_cm-1": 192, "symmetry": "E (⊥ c)", "relative_intensity": 11, "raman_active": true, "kinetic_energy": "O 52%, Zn 42%", "motion": "stretches Zn–O"}, {"frequency_cm-1": 252, "symmetry": "E (⊥ c)", "relative_intensity": 0, "raman_active": true, "kinetic_energy": "O 59%, Zn 33%"}, {"frequency_cm-1": 276, "symmetry": "E (⊥ c)", "relative_intensity": 3, "raman_active": true, "kinetic_energy": "Sb 40%, Zn 30%, O 29%"}, {"frequency_cm-1": 312, "symmetry": "A (∥ c)", "relative_intensity": 2, "raman_active": true, "kinetic_energy": "O 76%, Sb 17%"}, {"frequency_cm-1": 340, "symmetry": "A (∥ c)", "relative_intensity": 17, "raman_active": true, "kinetic_energy": "O 81%", "motion": "stretches Zn–O"}, {"frequency_cm-1": 416, "symmetry": "E (⊥ c)", "relative_intensity": 100, "raman_active": true, "kinetic_energy": "O 82%", "motion": "stretches Zn–O"}, {"frequency_cm-1": 453, "symmetry": "A (∥ c)", "relative_intensity": 24, "raman_active": true, "kinetic_energy": "O 93%"}, {"frequency_cm-1": 483, "symmetry": "E (⊥ c)", "relative_intensity": 12, "raman_active": true, "kinetic_energy": "O 92%", "motion": "stretches Zn–O and Sb–O"}, {"frequency_cm-1": 490, "symmetry": "A (∥ c)", "relative_intensity": 0, "raman_active": true, "kinetic_energy": "O 99%", "motion": "stretches Zn–O"}, {"frequency_cm-1": 537, "symmetry": "E (⊥ c)", "relative_intensity": 18, "raman_active": true, "kinetic_energy": "O 99%", "motion": "stretches Sb–O"}, {"frequency_cm-1": 576, "symmetry": "A (∥ c)", "relative_intensity": 17, "raman_active": true, "kinetic_energy": "O 95%", "motion": "stretches Sb–O and Zn–O"}, {"frequency_cm-1": 594, "symmetry": "E (⊥ c)", "relative_intensity": 15, "raman_active": true, "kinetic_energy": "O 94%", "motion": "stretches Sb–O and Zn–O"}, {"frequency_cm-1": 671, "symmetry": "A (∥ c)", "relative_intensity": 1, "raman_active": true, "kinetic_energy": "O 100%", "motion": "stretches Sb–O"}]}, "ground_state": {"method": "r²SCAN", "program": "dft", "energy_above_hull_meV_per_atom": 60, "magnetic_order": "none"}, "notes_on_the_results": {"notes": ["The Born charges, as means over directions and each element's atoms, are 4.60 for Bi, 2.18 for Zn, 5.04 for Sb and −2.33 for O. A line's dipole needn't follow from the mean Born charges, since their principal values run from 3.98 to 5.85 for Bi, from 1.46 to 2.46 for Zn and from −3.76 to −1.41 for O.", "The remaining notes are on the crystal's structure and ground state.", "Without spin–orbit coupling, a wide gap in r²SCAN of an oxide of Bi is typically within about 10% of the measured edge of absorption."]}, "run_times": {"this_property": ["r²SCAN DFPT Γ-point phonons, permittivity and Born charges with their ground state (10 atoms, 81 k-points, further k-points of its own for the field's response): 14 s on 16 vCPUs (AMD EPYC).", "r²SCAN DFPT Γ-point phonons with their ground state (10 atoms, 320 k-points): 25 s on 16 vCPUs (AMD EPYC).", "Together these used 10 vCPU-minutes."]}}